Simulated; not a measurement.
{"step": "CH3CCHC(CH3)O* → CH3CCHCCH3* + O*", "face": "θ-CuAl₂(101)", "about": "Part of a network of reactions for the thermal atomic layer deposition of CuAl2 on itself. The slab was cut from the crystal at rev-vdW-DF2's lattice (a = 6.044, c = 4.870 Å), and is 6.3 Å thick, with its lowest 42% of atoms held and Al and Cu outermost. In rev-vdW-DF2 its surface energy is 20% above that of the lowest face that was tried, (001), at chemical potentials midway between those of the film's equilibria with its two neighbouring solids. In rev-vdW-DF2's tests of this slab with Cl, CO and an adatom, a finer k-mesh than the energies' moved an energy of adsorption by up to 0.03 eV (2.5%), a wider cell (where the site was the same) by 0.01 eV (1.1%), and more held layers by 0.11 eV (10.4%), where the percentages are of those energies' mean size. By rev-vdW-DF2's static energies this ending would take up more Al even at the film's Al-poor limit, so a lone fragment here binds to a face that would probably be partly covered. The film is taken to be this form of the crystal, though it may grow in another, or be amorphous.", "method": "Plane-wave PAW DFT in our DFT code. rev-vdW-DF2 made the structures and vibrations, from starts that learned potentials proposed, and r²SCAN+rVV10, optB88-vdW and RPBE are single points on those structures. optB88-vdW is close kin to rev-vdW-DF2, so their agreement shows little, and RPBE has no dispersion, so it binds large fragments too weakly. A star marks what is adsorbed. Each fragment is alone in its cell on a clean face, where a film that grows is crowded and rough. Energies are electronic, with no zero-point energy unless they say so. The slab is Al48Cu24, with its lowest 30 atoms held, in a cell of 1.41 nm² by 22.5 Å, with a dipole correction. Its k-mesh is 2×2 shifted for structures and 3×3 shifted for energies, which are extrapolated from a Gaussian smearing of 0.2 eV. Each energy had a search for lower electronic states. rev-vdW-DF2's also tested for a magnet, and the other methods have spin only where it found one. Wavenumbers are with the slab held still, so by the reduced mass the stretch of a bond to one of its atoms is too low, by up to about half where that atom is much the lighter. Reactants and products are each at their lowest found, and apart, from runs that aren't among those timed here. Atoms count as bonded within 1.22 times the sum of their covalent radii plus 0.1 Å, and hollows of different stacking aren't told apart.", "search": "The learned potential PET-MAD began 18 scans and 40 guesses with the bonds half made, and refined the lowest, which it also tried at 24 other places. Another learned potential climbed from 32 copies of the lowest tops. DFT tried 3 of the lowest paths, and a lower one may exist. Moves between sites and conformers are taken to be faster than the step. One calculator jumped between all these structures, which is the likely cause of any warning on its trajectory's energy.", "known_errors": ["Against 15 barriers of small molecules on Ru, Rh, Ir and NiAl, derived from measurements (three are those of functionals that match molecular beams, one of them RPBE), the mean absolute error was 0.41 eV (46% of the mean size) in rev-vdW-DF2, 0.50 (55%) in r²SCAN+rVV10, 0.35 (39%) in optB88-vdW and 0.16 (18%) in RPBE. On average rev-vdW-DF2 put the 7 from the gas 0.56 eV (77%) too low, the 5 splittings on the surface 0.29 eV (31%) too low and the 3 recombinations 0.28 eV (22%) too high. In rev-vdW-DF2, 29 differences between them of over 0.2 eV (0.87 on average) were 58% off, and 86% had the right sign. So rev-vdW-DF2 missed our pass mark (0.2 eV and 25%, with differences under 50% off and 85% right in sign). RPBE met it. Trends between faces are barely tested. No measured case had a halogen, a precursor or a large ligand, or was on Mo or a silicide.", "A random 162 steps were searched again on PET-MAD alone, about three times as hard and from another seed. In rev-vdW-DF2 its top was over 0.1 eV lower (about 14% of a typical barrier) in 24, and that much higher in 11. Only 10 of the lower ones were converged saddles that lead to the products, and those were at most 0.5 eV lower.", "As a test of the program alone, VASP made r²SCAN+rVV10 single points on the same structures for 1099 steps of smaller fragments without spin. Its barriers differed from our DFT code's by a mean 0.004 eV (0.6% of their mean size), and by at most 0.03."], "outcome": "The top is a saddle that was converged on DFT's forces, with a negative curvature along its mode. DFT relaxations from its two sides gave the structures before and after it. Those could stop at 0.05 eV/Å, so either may be a shelf and no true minimum.", "top_above_the_reactants_eV": {"rev-vdW-DF2": 0.63, "r²SCAN+rVV10": 0.79, "optB88-vdW": 0.58, "RPBE": 0.27, "range": "0.52 eV, 92% of their mean size (0.21 eV without RPBE)"}, "reaction_energy_eV": {"rev-vdW-DF2": -0.97, "r²SCAN+rVV10": -0.87, "optB88-vdW": -1.11, "RPBE": -1.07, "range": "0.24 eV, 24% of their mean size (0.24 eV without RPBE)", "signs": "agree"}, "rates": {"about": "By transition-state theory, at kT/h over the highest in free energy of the top and the two sides, with no tunnelling, diffusion or count of equivalent paths. Where two fragments meet, a constant is per site, and is to be multiplied by both coverages. The adsorbate's atoms vibrate harmonically on a rigid slab, with imaginary modes and those under 50 cm⁻¹ raised to that, which understates the entropy of what is loosely bound.", "°C": [200, 300, 400], "forward": {"rev-vdW-DF2_zero_point_change_to_the_top_eV": -0.06, "rev-vdW-DF2_prefactor_over_the_top_at_300_°C_per_s": "5.2e+13", "log10_rate_constant_per_s": {"rev-vdW-DF2": [7.6, 8.7, 9.5], "r²SCAN+rVV10": [5.9, 7.3, 8.3], "optB88-vdW": [8.1, 9.1, 9.9], "RPBE": [11.4, 11.9, 12.2], "range": [5.5, 4.6, 3.9], "range_without_RPBE": [2.2, 1.8, 1.6]}}, "backward": {"rev-vdW-DF2_zero_point_change_to_the_top_eV": -0.01, "rev-vdW-DF2_prefactor_over_the_top_at_300_°C_per_s": "1.1e+13", "log10_rate_constant_per_s": {"rev-vdW-DF2": [-4.0, -1.0, 1.1], "r²SCAN+rVV10": [-4.6, -1.5, 0.7], "optB88-vdW": [-5.0, -1.8, 0.4], "RPBE": [-1.2, 1.3, 3.1], "range": [3.8, 3.1, 2.7], "range_without_RPBE": [1.0, 0.8, 0.7]}}}, "in_rev-vdW-DF2": {"apart": {"CH3CCHC(CH3)O*": "C to 1 Al and 1 Cu; C to 1 Cu; C to 1 Al; O to 2 Al", "CH3CCHCCH3*": "C to 2 Al; C to 1 Al and 1 Cu", "O*": "O to 3 Al"}, "along_the_path": {"before": {"eV_against_the_top_on_the_structures_mesh": -0.29, "parting_C8–O13_Å": 1.53, "bonded": "C to 1 Al; C to 1 Cu; O to 2 Al"}, "top": {"eV_against_the_top_on_the_structures_mesh": 0.0, "parting_C8–O13_Å": 2.14, "bonded": "C to 1 Al; C to 1 Cu; O to 2 Al"}, "after": {"eV_against_the_top_on_the_structures_mesh": -1.0, "parting_C8–O13_Å": 3.58, "bonded": "C to 1 Al and 1 Cu (×2); O to 2 Al"}}, "at_the_top": {"bonds_to_the_slab_Å": {"C5–Al(s)": [2.0], "C8–Cu(s)": [1.95], "O13–Al(s)": [1.79, 1.82]}, "own_bonds_Å": {"C1–C5": 1.49, "C5–C6": 1.36, "C6–C8": 1.44, "C8–C9": 1.5}, "bader_charge_e": -2.16, "bader_charges_e": {"C1": 0.01, "C5": -0.62, "C6": -0.03, "C8": -0.13, "C9": 0.02, "O13": -1.51}, "work_function_eV": {"clean": 4.6, "with_it": 4.22}, "d_band_centre_of_the_bonded_atoms_when_clean_eV": -3.3, "largest_move_of_a_slab_atom_Å": 0.85, "wavenumbers_cm-1": "183i 60 98 115 149 181 208 217 233 339 361 378 468 515 528 545 835 913 936 986 990 1050 1125 1204 1279 1330 1340 1399 1405 1411 1418 1504 2889 2895 2935 2946 2950 2982 2985", "structure_Å": "C1 0.00 0.00 2.59; H2 0.08 -1.10 2.64; H3 -0.03 0.40 3.62; H4 0.94 0.34 2.12; C5 -1.17 0.43 1.77; C6 -2.14 1.24 2.28; H7 -2.06 1.59 3.33; C8 -3.30 1.64 1.54; C9 -4.52 1.94 2.36; H10 -4.28 2.51 3.28; H11 -5.31 2.46 1.80; H12 -4.94 0.97 2.67; O13 -2.77 3.65 1.05; Al(s) -1.48 -0.15 -0.12; Cu(s) -3.43 1.40 -0.39; Al(s) -1.48 3.32 -0.21; Al(s) -4.10 4.30 0.03"}}, "doubts": ["Some of these results are doubtful; see the notes after them."], "notes_on_the_results": {"doubts": ["CH3CCHC(CH3)O* moves an atom of the slab by 0.94 Å, so it doesn't simply lie on the face as that was cut.", "CH3CCHCCH3* moves an atom of the slab by 1.12 Å, so it doesn't simply lie on the face as that was cut.", "The top moves an atom of the slab by 0.85 Å, so it doesn't simply lie on the face as that was cut."]}, "run_times": ["a search for a fragment's poses with the learned potential PET-MAD (85 atoms): 524 s on 16 vCPUs (AMD EPYC).", "a search for a step's saddles with the learned potential PET-MAD (85 atoms): 1,161 s on 16 vCPUs (Intel Xeon).", "rev-vdW-DF2 search for a saddle and its ends in our DFT code, with the learned potential PET-MAD choosing the steps (85 atoms): 1,367 s on 16 vCPUs (Intel Xeon).", "rev-vdW-DF2 relaxation of a slab in our DFT code (72 atoms): 53 s on 16 vCPUs (Intel Xeon).", "rev-vdW-DF2 single point on a slab in our DFT code, with a search for lower electronic states, 3 runs (72 to 85 atoms): 18 to 276 s each on 16 vCPUs (AMD EPYC, Intel Xeon).", "r²SCAN+rVV10 single point on a slab in our DFT code, with a search for lower electronic states, 2 runs (72 to 85 atoms): 152 to 160 s each on 16 vCPUs (AMD EPYC, Intel Xeon).", "optB88-vdW single point on a slab in our DFT code, with a search for lower electronic states, 2 runs (72 to 85 atoms): 28 to 98 s each on 16 vCPUs (AMD EPYC, Intel Xeon).", "RPBE single point on a slab in our DFT code, with a search for lower electronic states, 2 runs (72 to 85 atoms): 21 to 35 s each on 16 vCPUs (AMD EPYC).", "searches for saddles and their ends with a learned potential, and not DFT (85 atoms): 20 s on one shared H100.", "rev-vdW-DF2 force constants of an adsorbate by finite differences in our DFT code, 3 runs (85 atoms): 319 to 445 s each on 16 vCPUs (AMD EPYC, Intel Xeon)."]}